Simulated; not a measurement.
{"formula": "ScNi2Pd", "space_group": "P4/mmm", "property": "electric field gradients and quadrupole couplings", "method": {"name": "r²SCAN", "program": "our DFT code", "known_error": "In our tests on 74 crystals, none a known magnet or with a U, 83 quadrupole couplings lay typically 10% from the measured ones, but small ones can be far off, and in four salts with nearly degenerate d orbitals Fe's Mössbauer splittings were mostly 1.6 to 3 times too large."}, "notes": ["The gradients are for atoms at rest. Vzz is the tensor's principal value of largest size. A coupling is the size of eQVzz/h, for the isotope's tabulated quadrupole moment Q (Stone, IAEA, INDC(NDS)-0833, 2021).", "The gradient at Pd is what is left of large parts that cancel. In our repeats of gradients over 0.3 × 10²¹ V/m² that passed our other checks, our DFT code's and VASP's sizes differed by over a quarter at 3 of 36 sites of Pd and 12 of 55 of Pt.", "The gradient at Ni is less sure than the known error says. In our repeats of gradients over 0.3 × 10²¹ V/m² that passed our other checks, our DFT code's and VASP's sizes differed by over a quarter at 17 of 48 sites of Ni and 12 of 44 of Ir, against 4% of all others.", "The gradients are those of the magnetic state, whose order, uneven filling of the orbitals or slight distortion can give a site a gradient or an asymmetry that the structure's symmetry forbids. Where it makes a site's atoms differ, the largest is given. An NQR line leaves out the hyperfine field of that order, which would split it."], "caution": "Some of these results are doubtful; see the notes after them.", "structure": {"cell": {"a": 3.788, "c": 3.774}, "sites": [["Sc", "1a", 0, 0, 0], ["Ni", "2e", 0, 0.5, 0.5], ["Pd", "1c", 0.5, 0.5, 0]], "relaxed_in": "r²SCAN", "starting_structure": "a calculated one from the Alexandria database"}, "values": {"sites": {"Sc": {"Vzz_1e21_V_per_m2": 0.26, "asymmetry": 0.0, "Vzz_axis": "along c", "isotope": "45Sc", "quadrupole_coupling_size_MHz": 1.39, "highest_NQR_line_MHz": 0.297}, "Ni": {"Vzz_1e21_V_per_m2": -1.29, "asymmetry": 0.99, "isotope": "61Ni", "quadrupole_coupling_size_MHz": 5.05, "highest_NQR_line_MHz": 2.91}, "Pd": {"Vzz_1e21_V_per_m2": -7.99, "asymmetry": 0.0, "isotope": "105Pd", "quadrupole_coupling_size_MHz": 128, "highest_NQR_line_MHz": 38.3}}}, "ground_state": {"method": "r²SCAN", "program": "our DFT code", "energy_above_hull_meV_per_atom": 54, "magnetic_order": "ferromagnetic"}, "notes_on_the_results": {"notes": ["At Ni and Pd, a coarser mesh of k-points may change the gradient by up to a quarter, or by 0.04 × 10²¹ V/m² where it is small.", "Where the asymmetry is near 1, Vzz's sign and axis say little.", "The remaining notes are on the crystal's structure and ground state.", "DFT often gives a metal weak moments that the real one lacks, so this one's may not be real."]}, "run_times": {"this_property": ["Our DFT code, r²SCAN single point with electric field gradients, 2 runs (4 atoms, spin-polarised): 42 s (6,750 k-points) and 95 s (18,000 k-points) on 16 vCPUs (AMD EPYC)."]}}